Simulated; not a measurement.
{"material": "amorphous SiO₂/largely crystalline HfO₂ with an oxide layer of 50% Ca and 50% Sc", "family": "dipole layers between amorphous silica and largely crystalline hafnia", "design": {"dopant": "Sc", "codopant": "Ca", "share": 50}, "added_cations_1e14_per_cm2": {"Ca": 3.63, "Sc": 3.63}, "method": "Learned potentials made this structure. NEP89 quenched the two films, and PET-MAD relaxed them, and then, with every mass set to 25 u, melted the middle of the stack at 5000 K, held it at 3200 K for 4.5 ps, cooled it to 1400 K in 9 ps and then to 100 K, and relaxed it. r²SCAN at 500 eV (PAW, Γ point, dipole correction) then relaxed it for up to 12 steps, towards 0.12 eV/Å. Atoms tagged 0 stayed where the potentials put them, and those tagged 2 moved as one body. The undoped stacks' and crystalline oxides' values were calculated beforehand in the DFT code, with the same PAW files. A threshold shift is the vacuum step of a blank, which is the same stack with a layer of HfO₂, less this stack's.", "check_against_measurements": "This method missed its check: for six elements, differences between mean shifts were 0.32 V off, where 0.25 was allowed and predicting no change gives 0.44. That supports a large change's direction, and not its size. The other quantities are unchecked. No measured shift was compared for Ca. Measured with Sc alone, in other stacks: −0.05 V for a whole film of its oxide, with fixed charge taken out (Adachi et al., ECS Transactions 11(4), 157, 2007).", "limits": "There is no silicon channel, gate metal or fixed charge, and the layer was put at the interface by hand. The potentials have no explicit long-range electrostatics. PET-MAD's energies favour large dipoles more than r²SCAN's do, so it probably exaggerates differences between layers. The slab's free faces can set its gap. The melt's height is fixed by an assumed volume for each oxide, which the added thickness mostly repeats.", "note": "This is one small glass. Its step scatters from glass to glass by 0.6 to 1.2 V, depending on the layer, so only the mean of many is a prediction. A state's shares are as the DFT code divides it among the atoms, and another division would give other shares.", "zero_of_the_shifts": "The blank only adds HfO₂ to HfO₂, which should shift nothing, yet its vacuum step lies 0.26 ± 0.05 V from that of the stack with no layer, for an unknown cause. So the zero of these shifts is unsure by about that much, and those from the blank were mostly more negative than the measured ones.", "threshold_shift_of_all_cells_V": {"mean": -0.496, "standard_error": 0.076, "cells": 128, "mean_from_the_stack_with_no_layer": -0.231}, "r2SCAN": {"vacuum_step_hafnia_less_silica_eV": -2.37, "slab_gap_eV": 2.892, "highest_filled_state_shares": {"O": 0.93, "Si": 0.03, "Hf": 0.0, "Sc": 0.01, "Ca": 0.03}, "lowest_empty_state_shares": {"O": 0.42, "Si": 0.0, "Hf": 0.55, "Sc": 0.02, "Ca": 0.0}, "threshold_shift_V": 0.69, "largest_force_left_eV_per_angstrom": 0.114, "dopants": {"Ca": {"effective_coordination_number": 5.15, "oxygen_bond_angstrom": 2.379, "share_of_its_oxygens_on_Si": 0.58, "share_of_its_oxygens_on_Hf": 0.5}, "Sc": {"effective_coordination_number": 4.67, "oxygen_bond_angstrom": 2.055, "share_of_its_oxygens_on_Si": 0.39, "share_of_its_oxygens_on_Hf": 0.61}}, "Si_O_Si_bridges": 41, "oxygens_on_one_Si": 14, "O_O_bonds": 0}, "structure_from_the_learned_potentials": {"cell_angstrom": [10.5, 10.5, 29.0], "elements": "O O Si O O Si O Si Si O O O Si O O O O O O O O O O Si O O O O O Si Si O Si Si O O O O Si O O O O Si Si O Si Si Si O O Si Si O Si O O O Si O O O Si O Si O O Si O O O Si O O Hf O O O Hf O Hf O O O O O O Hf O O Hf O O O O O Hf O Hf O Hf O Hf O Hf Hf O Hf Hf Hf O Hf O O Hf O O Hf O Hf O Hf O O O O O O O O Hf Hf O Hf O O O O Hf O Hf O O O O Sc O O Ca O Ca Sc O O Sc Ca O O Sc Ca O O", "tags": "101110010000011110111100011001100101111000100010100000101101001000011010121221211211122112111121122211222212222121212122112212211112111222211212111111111111111111", "positions_angstrom": [[6.746, 7.556, 11.662], [4.267, 9.809, 8.982], [7.817, 0.249, 12.281], [9.867, 3.894, 13.946], [8.988, 0.838, 13.277], [1.011, 0.326, 6.935], [6.202, 9.382, 7.062], [4.116, 8.323, 14.933], [4.406, 6.244, 7.404], [1.91, 1.123, 5.834], [3.037, 5.492, 7.795], [6.726, 3.792, 5.374], [10.164, 8.204, 6.822], [1.074, 6.444, 10.191], [2.545, 8.665, 14.72], [8.317, 9.603, 11.26], [8.875, 3.638, 11.422], [7.624, 4.59, 7.792], [2.791, 0.738, 10.726], [5.546, 5.502, 12.784], [8.949, 5.9, 12.831], [3.992, 3.332, 12.315], [8.337, 10.475, 8.053], [10.288, 6.881, 9.364], [7.386, 8.302, 9.101], [1.912, 4.023, 9.585], [6.68, 10.086, 13.239], [5.408, 3.419, 7.656], [9.9, 5.67, 8.358], [10.382, 0.297, 14.013], [6.111, 7.005, 13.058], [10.489, 1.35, 7.641], [3.357, 1.663, 6.36], [1.812, 5.154, 10.747], [8.288, 2.269, 6.721], [0.826, 4.611, 12.034], [3.183, 5.269, 13.998], [6.358, 1.416, 15.006], [7.873, 8.142, 10.644], [9.252, 4.658, 5.87], [2.946, 2.609, 7.642], [0.332, 9.541, 6.209], [10.077, 9.242, 14.405], [2.288, 4.052, 7.97], [7.985, 3.82, 6.402], [8.599, 2.178, 9.356], [7.791, 2.78, 10.595], [4.647, 9.438, 7.441], [2.736, 10.053, 9.581], [0.233, 6.815, 6.188], [1.908, 10.267, 8.159], [6.268, 4.406, 8.646], [8.918, 1.454, 7.959], [4.84, 5.424, 6.038], [5.517, 0.351, 14.175], [10.433, 8.205, 8.437], [10.357, 1.09, 15.483], [6.582, 3.746, 10.085], [7.622, 9.087, 7.716], [9.146, 7.158, 10.486], [4.16, 0.255, 6.588], [5.475, 5.844, 8.612], [9.687, 4.542, 12.447], [4.175, 7.852, 7.194], [10.364, 5.351, 6.826], [8.543, 8.26, 6.663], [1.026, 4.237, 6.969], [4.034, 4.886, 12.65], [4.72, 7.843, 13.466], [4.233, 2.712, 5.444], [7.236, 1.566, 11.518], [5.255, 3.833, 6.06], [5.588, 7.736, 19.968], [6.724, 0.641, 23.565], [7.076, 2.498, 19.402], [6.727, 4.141, 23.575], [1.473, 0.639, 23.566], [5.786, 9.413, 17.915], [2.768, 9.382, 23.197], [0.516, 9.284, 17.743], [7.024, 9.455, 19.514], [9.494, 2.389, 21.806], [2.81, 7.37, 19.21], [5.634, 0.549, 19.973], [8.173, 0.723, 19.736], [9.165, 7.641, 23.618], [6.772, 5.888, 21.614], [6.77, 5.822, 19.534], [8.134, 4.372, 19.088], [6.769, 9.391, 21.608], [4.492, 7.773, 18.137], [0.304, 4.082, 19.901], [0.374, 7.756, 19.956], [5.561, 5.998, 17.995], [6.773, 2.398, 21.612], [0.453, 6.389, 14.797], [8.921, 6.034, 14.874], [1.521, 5.885, 21.614], [2.771, 2.385, 23.199], [6.725, 7.642, 23.567], [4.391, 0.634, 18.301], [0.106, 5.966, 18.066], [8.02, 9.388, 23.192], [4.241, 9.384, 21.806], [0.107, 0.639, 22.092], [8.021, 2.387, 23.196], [5.774, 2.196, 17.988], [8.021, 5.888, 23.199], [2.769, 5.883, 23.201], [0.106, 7.638, 22.093], [3.914, 7.635, 23.624], [1.399, 4.527, 14.433], [3.919, 4.133, 23.626], [8.047, 7.502, 19.406], [5.355, 7.635, 22.096], [8.544, 2.258, 17.715], [4.243, 5.886, 21.813], [9.826, 3.99, 17.851], [1.472, 7.635, 23.569], [0.11, 4.138, 22.096], [5.707, 4.088, 19.98], [1.82, 9.406, 19.435], [9.165, 0.636, 23.617], [9.492, 9.389, 21.8], [3.19, 2.006, 17.388], [3.913, 0.63, 23.619], [1.523, 2.395, 21.612], [1.182, 0.441, 13.106], [8.673, 4.595, 16.232], [4.177, 0.545, 13.325], [9.637, 7.775, 18.258], [5.36, 4.138, 22.1], [0.345, 0.405, 19.913], [1.541, 5.789, 19.542], [2.92, 0.698, 19.71], [4.246, 2.388, 21.812], [1.519, 9.386, 21.61], [9.169, 4.136, 23.62], [5.355, 0.636, 22.094], [4.284, 7.346, 16.181], [9.641, 0.634, 18.319], [1.476, 4.138, 23.574], [5.108, 9.624, 15.253], [9.493, 5.888, 21.81], [9.143, 7.521, 16.286], [1.599, 2.087, 16.16], [2.783, 4.311, 19.128], [3.24, 9.467, 17.916], [4.475, 3.991, 17.716], [2.257, 8.758, 10.358], [7.393, 9.016, 15.767], [1.874, 2.489, 19.523], [0.991, 4.016, 16.33], [7.127, 7.094, 14.358], [0.749, 8.222, 15.528], [2.64, 9.213, 12.371], [0.522, 2.196, 18.009], [8.427, 9.538, 17.87], [2.847, 1.743, 12.473], [8.315, 2.447, 15.242], [2.1, 2.672, 14.33], [3.205, 5.615, 11.41]]}, "structure_after_r2SCAN": {"cell_angstrom": [10.5, 10.5, 29.0], "elements": "O O Si O O Si O Si Si O O O Si O O O O O O O O O O Si O O O O O Si Si O Si Si O O O O Si O O O O Si Si O Si Si Si O O Si Si O Si O O O Si O O O Si O Si O O Si O O O Si O O Hf O O O Hf O Hf O O O O O O Hf O O Hf O O O O O Hf O Hf O Hf O Hf O Hf Hf O Hf Hf Hf O Hf O O Hf O O Hf O Hf O Hf O O O O O O O O Hf Hf O Hf O O O O Hf O Hf O O O O Sc O O Ca O Ca Sc O O Sc Ca O O Sc Ca O O", "tags": "101110010000011110111100011001100101111000100010100000101101001000011010121221211211122112111121122211222212222121212122112212211112111222211212111111111111111111", "positions_angstrom": [[6.793, 7.509, 11.623], [4.267, 9.809, 8.982], [7.86, 0.221, 12.254], [9.914, 3.796, 13.876], [9.066, 0.798, 13.219], [1.011, 0.326, 6.935], [6.202, 9.382, 7.062], [4.214, 8.242, 14.839], [4.406, 6.244, 7.404], [1.91, 1.123, 5.834], [3.037, 5.492, 7.795], [6.726, 3.792, 5.374], [10.164, 8.204, 6.822], [1.059, 6.4, 10.204], [2.633, 8.534, 14.647], [8.353, 9.586, 11.232], [8.894, 3.548, 11.403], [7.624, 4.59, 7.792], [2.756, 0.68, 10.67], [5.606, 5.406, 12.69], [9.046, 5.814, 12.737], [4.048, 3.249, 12.17], [8.337, 10.475, 8.053], [10.288, 6.881, 9.364], [7.386, 8.302, 9.101], [1.929, 3.992, 9.575], [6.786, 10.032, 13.275], [5.408, 3.419, 7.656], [9.9, 5.67, 8.358], [10.419, 0.132, 13.935], [6.173, 6.898, 12.987], [10.489, 1.35, 7.641], [3.357, 1.663, 6.36], [1.843, 5.127, 10.721], [8.288, 2.269, 6.721], [0.893, 4.504, 11.991], [3.284, 5.109, 13.943], [6.271, 1.501, 14.857], [7.9, 8.133, 10.621], [9.252, 4.658, 5.87], [2.946, 2.609, 7.642], [0.332, 9.541, 6.209], [10.011, 9.096, 14.314], [2.288, 4.052, 7.97], [7.985, 3.82, 6.402], [8.599, 2.178, 9.356], [7.768, 2.746, 10.584], [4.647, 9.438, 7.441], [2.727, 9.994, 9.546], [0.233, 6.815, 6.188], [1.908, 10.267, 8.159], [6.268, 4.406, 8.646], [8.918, 1.454, 7.959], [4.84, 5.424, 6.038], [5.544, 0.307, 14.1], [10.433, 8.205, 8.437], [10.442, 0.879, 15.429], [6.576, 3.736, 10.087], [7.622, 9.087, 7.716], [9.17, 7.16, 10.489], [4.16, 0.255, 6.588], [5.475, 5.844, 8.612], [9.755, 4.441, 12.373], [4.175, 7.852, 7.194], [10.364, 5.351, 6.826], [8.543, 8.26, 6.663], [1.026, 4.237, 6.969], [4.098, 4.788, 12.555], [4.82, 7.798, 13.37], [4.233, 2.712, 5.444], [7.228, 1.525, 11.516], [5.255, 3.833, 6.06], [5.813, 7.4, 19.737], [6.975, 0.309, 23.321], [7.294, 2.195, 19.175], [6.978, 3.808, 23.331], [1.724, 0.307, 23.322], [6.036, 9.072, 17.67], [3.02, 9.049, 22.953], [0.745, 8.95, 17.481], [7.255, 9.154, 19.279], [9.745, 2.056, 21.562], [3.038, 7.06, 18.991], [5.85, 0.211, 19.723], [8.399, 0.432, 19.511], [9.417, 7.308, 23.374], [7.023, 5.555, 21.369], [6.98, 5.504, 19.292], [8.364, 4.068, 18.938], [7.02, 9.058, 21.364], [4.725, 7.451, 17.924], [0.554, 3.781, 19.676], [0.613, 7.448, 19.734], [5.773, 5.673, 17.74], [7.024, 2.065, 21.367], [0.548, 6.223, 14.665], [9.002, 5.821, 14.768], [1.772, 5.553, 21.369], [3.022, 2.052, 22.955], [6.976, 7.31, 23.323], [4.609, 0.318, 18.036], [0.316, 5.682, 17.864], [8.271, 9.055, 22.948], [4.492, 9.051, 21.562], [0.358, 0.306, 21.848], [8.272, 2.054, 22.952], [5.989, 1.88, 17.767], [8.272, 5.555, 22.954], [3.021, 5.55, 22.957], [0.357, 7.305, 21.848], [4.165, 7.302, 23.38], [1.488, 4.389, 14.32], [4.17, 3.801, 23.381], [8.261, 7.187, 19.204], [5.606, 7.303, 21.852], [8.739, 1.992, 17.519], [4.494, 5.553, 21.569], [10.034, 3.718, 17.676], [1.724, 7.302, 23.324], [0.361, 3.806, 21.852], [5.926, 3.774, 19.743], [2.047, 9.092, 19.19], [9.416, 0.303, 23.373], [9.743, 9.057, 21.556], [3.382, 1.699, 17.145], [4.164, 0.297, 23.375], [1.774, 2.062, 21.368], [1.248, 0.239, 13.079], [8.786, 4.385, 16.148], [4.236, 0.411, 13.187], [9.848, 7.472, 18.078], [5.611, 3.805, 21.856], [0.568, 0.064, 19.66], [1.786, 5.482, 19.298], [3.153, 0.392, 19.46], [4.497, 2.055, 21.568], [1.77, 9.054, 21.366], [9.42, 3.804, 23.375], [5.606, 0.303, 21.85], [4.487, 7.149, 15.965], [9.856, 0.357, 18.079], [1.727, 3.805, 23.33], [5.136, 9.594, 15.206], [9.744, 5.556, 21.565], [9.264, 7.282, 16.139], [1.754, 1.846, 15.957], [3.018, 4.011, 18.849], [3.473, 9.145, 17.705], [4.7, 3.668, 17.394], [2.275, 8.683, 10.3], [7.56, 8.813, 15.582], [2.132, 2.188, 19.271], [1.149, 3.784, 16.192], [7.194, 6.916, 14.281], [0.801, 8.069, 15.361], [2.751, 9.105, 12.291], [0.736, 1.919, 17.815], [8.662, 9.248, 17.686], [2.907, 1.656, 12.368], [8.353, 2.296, 15.14], [2.151, 2.524, 14.145], [3.235, 5.587, 11.385]]}, "run_times": ["melt and quench of 2 cells with the learned potential PET-MAD, 64 runs (162 atoms): 2,606 to 8,072 s each on 4 vCPUs (AMD EPYC, Intel Xeon).", "r²SCAN relaxation, 128 runs (162 atoms): 84 to 991 s each on 16 vCPUs (AMD EPYC, Intel Xeon).", "HSE06 single point, 4 runs (162 atoms): 425 to 813 s each on 16 vCPUs (AMD EPYC, Intel Xeon)."]}